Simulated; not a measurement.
{"material": "amorphous Ge₃₀S₃₅Se₃₅", "family": "selector and phase-change alloys", "design": {"base": "S", "second": "Se", "second_percent": 35, "third": "Ge", "third_percent": 30, "fourth": null, "fourth_percent": 0}, "nominal_atomic_percent": {"Ge": 30.0, "S": 35.0, "Se": 35.0}, "method": "One cell of this glass, which learned potentials quenched from the melt and DFT then relaxed. One cell's values scatter about the glass's. The melts were cooled under a load, which was chosen to bring six trial glasses near their measured densities. So fast a quench leaves more disorder than a real glass has, and the composition may really crystallise or unmix. VASP then calculated the cells in r²SCAN+rVV10 at one k-point, without spin. A cell counts as relaxed if no force is over 0.15 eV/Å. A learned potential proposes how the ions follow a strain or a field, and directions in which it slides are pinned. That can leave one cell's modulus a fifth too high. The moduli are Voigt's averages, an upper bound. Neighbours are counted within 0.4 Å of the sum of their covalent radii but not across four-membered rings, and their means are over the atoms. The mean bond length averages each kind of bond's median. The formation energy is from the elements' crystals and molecules, whose runs had their own cutoff and k-meshes, with no correction. The electrons' responses are plain r²SCAN's. The spectrum is of independent electrons on a finer mesh, with the empty bands raised by HSE06's shift. Tauc's line is fitted where α is 100,000 to 400,000 per cm. The index is at 1550 nm, from that spectrum alone. The index leaves out the defects' absorption, below the Tauc gap or under 0.25 eV in r²SCAN. A nearly gapless cell's index can be a fifth from the others'.", "check_against_measurements": {"summary": "Against measurements on chalcogenide films and glasses, this method's mean error, and its root-mean-square error in a change, were: density 3% low and 4% (32 cases, and 1 with no value); Young's modulus 14% low and 20% (32 cases); index 7% high and 11% (18 cases); dielectric constant κ 4% high and 24% (8 cases, and 2 with no value); Tauc gap 22% low and 29% (27 cases). Over amorphous materials of all sorts, they were 1% high and 2% for 50 bond lengths, and 1% high and 13% for 53 coordination numbers. Between like materials the Tauc gap did no better than predicting no change. There were too few cases to judge dielectric constant κ. No formation energy or thermal conductivity was compared.", "properties": {"density": {"bar": "met", "least_change_taken_as_resolved": "10%"}, "Young's modulus": {"bar": "missed, with an error in a change of 20%, against a bar of 13% and 44% for predicting no change", "least_change_taken_as_resolved": "22%"}, "refractive index": {"bar": "missed, with an error in a change of 11%, against a bar of 3.5% and 22% for predicting no change", "least_change_taken_as_resolved": "13%"}, "mean bond length": {"bar": "missed, with an error in a change of 2.7% among films, against a bar of 2% and 22% for predicting no change", "least_change_taken_as_resolved": "4%"}, "mean coordination number": {"bar": "missed, with an error in a change of 13% (15% among films), against a bar of 10% and 69% for predicting no change", "least_change_taken_as_resolved": "17%"}}, "failed": {"Tauc gap, between like materials": "an error in a change of 29%, against a bar of 9% and 24% for predicting no change"}}, "atoms_in_the_cell": {"Ge": 30, "S": 35, "Se": 35}, "density_g_per_cm3": 3.414, "youngs_modulus_gpa": 12.604, "mean_coordination": 2.6, "mean_bond_length_angstrom": 2.301, "formation_energy_ev_per_atom": -0.231, "static_dielectric_constant": 6.294, "refractive_index": 2.191, "tauc_gap_ev": 1.634, "bulk_modulus_gpa": 10.591, "shear_modulus_gpa": 4.841, "electronic_dielectric_constant": 4.803, "hse06_gap_between_levels_at_gamma_ev": 2.526, "failures": [], "structure_from_the_learned_potential": {"cubic_cell_side_angstrom": 14.177, "positions_angstrom": {"Ge": [[10.996, 1.491, 5.899], [9.709, 9.466, 3.09], [9.692, 13.811, 8.566], [12.865, 13.466, 7.282], [10.749, 8.507, 9.163], [11.609, 13.915, 14.11], [3.227, 5.328, 3.091], [14.031, 3.887, 11.688], [8.198, 8.798, 14.129], [4.441, 4.561, 11.273], [0.074, 9.457, 13.607], [12.346, 5.44, 9.311], [8.349, 6.996, 4.622], [8.502, 10.557, 9.06], [4.472, 1.026, 8.557], [0.678, 6.067, 0.395], [2.09, 11.31, 11.321], [1.268, 8.199, 4.964], [6.314, 7.167, 12.52], [12.466, 3.5, 0.751], [2.226, 11.21, 4.081], [4.458, 0.154, 1.996], [5.226, 3.348, 3.604], [11.05, 10.565, 0.15], [13.089, 6.896, 7.033], [9.515, 1.768, 13.783], [2.66, 11.671, 0.577], [6.562, 13.211, 9.645], [8.38, 3.933, 4.731], [1.8, 13.055, 8.936]], "S": [[6.836, 2.313, 4.751], [6.525, 11.002, 9.995], [1.518, 3.013, 10.462], [8.501, 7.511, 12.346], [11.41, 5.452, 7.296], [11.794, 13.472, 9.218], [12.141, 8.698, 13.787], [5.463, 5.419, 2.831], [1.392, 8.151, 0.687], [13.407, 0.244, 1.217], [10.243, 8.179, 4.823], [2.445, 0.607, 7.732], [0.221, 6.096, 8.673], [9.515, 7.915, 1.49], [3.642, 10.802, 2.374], [3.008, 2.933, 11.881], [3.929, 14.039, 4.193], [0.361, 10.012, 4.0], [11.078, 1.024, 12.372], [0.453, 11.426, 0.445], [0.365, 12.076, 7.559], [13.989, 2.665, 13.505], [8.887, 10.86, 13.818], [5.881, 3.883, 9.671], [8.541, 13.897, 10.448], [13.92, 6.602, 4.998], [12.702, 1.828, 2.292], [3.245, 3.655, 4.613], [3.157, 11.333, 9.348], [10.451, 13.772, 4.807], [13.132, 1.385, 6.54], [11.983, 12.056, 13.002], [12.259, 3.52, 10.383], [11.317, 6.913, 10.605], [4.583, 3.256, 8.223]], "Se": [[6.655, 13.75, 13.445], [12.437, 9.094, 7.579], [6.091, 13.878, 7.427], [8.919, 12.007, 7.215], [0.332, 6.127, 12.211], [10.392, 10.422, 10.48], [5.401, 7.659, 10.394], [7.241, 1.83, 13.149], [2.116, 8.993, 7.041], [6.465, 13.148, 1.512], [7.861, 5.529, 6.408], [12.05, 12.342, 5.357], [5.884, 8.547, 0.253], [8.608, 5.375, 2.887], [3.339, 6.624, 10.809], [12.868, 5.65, 1.629], [4.859, 0.244, 10.766], [3.155, 7.578, 3.718], [1.787, 13.54, 4.136], [7.703, 10.525, 3.761], [10.229, 3.97, 0.089], [0.491, 9.559, 11.275], [11.357, 11.035, 2.466], [9.733, 0.116, 1.296], [9.452, 1.804, 7.652], [3.6, 10.42, 5.9], [5.858, 4.927, 13.118], [8.539, 8.327, 8.256], [3.804, 10.817, 12.875], [2.699, 14.03, 0.493], [4.919, 2.393, 1.483], [6.546, 8.522, 4.218], [2.312, 4.504, 1.048], [10.646, 3.287, 4.46], [1.063, 13.459, 11.152]]}}, "structure_relaxed_by_dft": {"cubic_cell_side_angstrom": 14.341, "positions_angstrom": {"Ge": [[11.067, 1.469, 5.949], [9.843, 9.482, 3.043], [9.776, 13.952, 8.637], [12.986, 13.634, 7.347], [10.883, 8.629, 9.247], [11.781, 14.076, 14.325], [3.247, 5.417, 3.117], [14.2, 4.007, 11.857], [8.317, 8.874, 14.262], [4.521, 4.588, 11.386], [0.097, 9.583, 13.794], [12.494, 5.546, 9.428], [8.465, 7.064, 4.637], [8.619, 10.68, 9.193], [4.542, 0.999, 8.756], [0.65, 6.177, 0.417], [2.137, 11.437, 11.49], [1.281, 8.325, 5.005], [6.301, 7.285, 12.71], [12.64, 3.537, 0.718], [2.24, 11.345, 4.084], [4.513, 0.151, 2.01], [5.249, 3.405, 3.6], [11.209, 10.678, 0.159], [13.241, 7.01, 7.122], [9.67, 1.759, 13.968], [2.706, 11.799, 0.594], [6.66, 13.35, 9.798], [8.433, 3.984, 4.782], [1.797, 13.215, 9.09]], "S": [[6.859, 2.381, 4.781], [6.649, 11.129, 10.166], [1.524, 3.186, 10.575], [8.499, 7.607, 12.439], [11.56, 5.548, 7.391], [11.888, 13.629, 9.282], [12.315, 8.826, 13.926], [5.497, 5.485, 2.829], [1.353, 8.267, 0.769], [13.583, 0.283, 1.244], [10.389, 8.211, 4.794], [2.475, 0.646, 7.954], [0.202, 6.224, 8.785], [9.659, 7.933, 1.425], [3.682, 10.911, 2.392], [3.053, 2.947, 11.921], [3.966, 14.184, 4.207], [0.372, 10.142, 4.006], [11.272, 1.03, 12.574], [0.488, 11.585, 0.418], [0.361, 12.282, 7.662], [14.196, 2.732, 13.645], [9.043, 10.941, 13.97], [6.002, 3.87, 9.84], [8.667, 14.043, 10.559], [14.093, 6.716, 5.088], [12.828, 1.879, 2.273], [3.263, 3.711, 4.611], [3.148, 11.47, 9.483], [10.545, 13.878, 4.902], [13.204, 1.405, 6.612], [12.143, 12.197, 13.207], [12.43, 3.628, 10.528], [11.436, 7.033, 10.7], [4.707, 3.232, 8.393]], "Se": [[6.792, 13.907, 13.635], [12.563, 9.211, 7.643], [6.125, 13.996, 7.586], [8.991, 12.124, 7.329], [0.276, 6.255, 12.409], [10.533, 10.533, 10.591], [5.347, 7.805, 10.595], [7.393, 1.821, 13.334], [2.098, 9.186, 7.063], [6.525, 13.289, 1.533], [7.962, 5.616, 6.451], [12.21, 12.503, 5.41], [6.0, 8.684, 0.302], [8.686, 5.41, 2.92], [3.362, 6.58, 10.824], [12.99, 5.705, 1.61], [4.962, 0.22, 10.954], [3.21, 7.65, 3.826], [1.824, 13.693, 4.178], [7.828, 10.558, 3.627], [10.381, 3.976, 0.093], [0.564, 9.659, 11.462], [11.485, 11.09, 2.494], [9.878, 0.095, 1.312], [9.497, 1.764, 7.689], [3.631, 10.516, 5.873], [5.829, 5.045, 13.311], [8.659, 8.457, 8.356], [3.854, 10.935, 13.054], [2.756, 14.163, 0.499], [4.982, 2.396, 1.488], [6.668, 8.584, 4.242], [2.327, 4.641, 1.046], [10.679, 3.264, 4.492], [1.079, 13.58, 11.329]]}}, "run_times": ["melt and quench on a learned NEP in LAMMPS, and an anneal on PET-MAD-S 1.6, 6 runs (100 atoms): 923 to 1,366 s each on 4 vCPUs (AMD EPYC).", "r²SCAN+rVV10 relaxation in VASP, 6 runs (100 atoms): 425 to 2,102 s each on 16 vCPUs (AMD EPYC, Intel Xeon).", "r²SCAN response to a field in VASP, 4 runs (100 atoms): 859 to 3,872 s each on 16 vCPUs (AMD EPYC, Intel Xeon).", "r²SCAN+rVV10 force constants in VASP, 4 runs (100 atoms): 709 to 1,356 s each on 16 vCPUs (AMD EPYC).", "r²SCAN+rVV10 elastic constants in VASP, 6 runs (100 atoms): 1,080 to 1,864 s each on 16 vCPUs (AMD EPYC, Intel Xeon).", "HSE06 levels in VASP, 4 runs (100 atoms): 140 to 224 s each on 16 vCPUs (AMD EPYC, Intel Xeon).", "r²SCAN optical spectrum in VASP, 4 runs (100 atoms): 387 to 847 s each on 16 vCPUs (AMD EPYC, Intel Xeon)."]}